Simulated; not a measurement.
{"formula": "Ti2PdC", "space_group": "R3m", "property": "orbital make-up of the electronic states", "method": {"name": "r²SCAN, with Löwdin's projections of the states", "program": "our DFT code", "known_error": "In our tests on 61 crystals, our DFT code and VASP agreed within 0.05 eV on a centre and 1 point on a share nine times in ten, but another choice of orbitals often changes a share by 10 to 60% of itself, and typically moves a centre by 0.1 eV, or by 0.3 for an early metal's d and 0.7 for a metal's p."}, "notes": ["Our DFT code projects the states on free atoms' orbitals, made orthogonal by Löwdin's method, and our own script averages over energy, so counts and shares are approximate.", "A shell's centre is the mean energy of the middle 80% of its filled states, over all its element's atoms, and its marks are the means around their 10% and 90% points. Its count includes its share of the bonds, so a formally empty shell has one too.", "Energies are from the Fermi level, and states are counted down to −12 eV, or −17 for Ti 3d and C 2p. A shell may have gaps between its marks, so its centre is a mean and needn't be a level. Weight in a distant band can pull a mark far out, and the centre too.", "Densities of states are of both spins, and are converged to about 5%, except beside narrow peaks and in dips. Those at the Fermi level are averaged over about 0.1 eV, so beside a steep edge they take in its tail.", "The rest of the states lies in shells that aren't named, such as most elements' outer s, or in no orbital, as between the atoms. Most metals' empty p shells aren't projected on, so their neighbours' counts and shares take in part of that weight."], "caution": "The crystal's structure or ground state is in some doubt; see the notes after the results.", "values": {"filled_shells": {"Ti 3d": {"electrons_per_atom": 2.8, "centre_eV": -2.59, "lower_mark_eV": -6.4, "upper_mark_eV": -0.3}, "Pd 4d": {"electrons_per_atom": 9.3, "centre_eV": -3.43, "lower_mark_eV": -4.6, "upper_mark_eV": -1.9}, "C 2p": {"electrons_per_atom": 3.3, "centre_eV": -3.69, "lower_mark_eV": -5.3, "upper_mark_eV": -2.5}}, "states_at_the_fermi_level_per_eV_per_atom": 0.85, "mean_states_per_eV_per_atom_in_ranges_from_the_fermi_level": {"−1.5 to 0 eV": 0.52, "−0.3 to 0 eV": 0.65, "0 to 0.3 eV": 0.93, "0 to 1.5 eV": 0.7}, "shares_at_the_fermi_level_percent": {"Ti 3d": 70, "Pd 4d": 8, "C 2p": 3, "the rest": 19}, "states_at_the_fermi_level_per_eV_per_atom_of_its_element": {"Ti 3d": 1.19, "Pd 4d": 0.28, "C 2p": 0.093}}, "structure": {"cell": {"a": 3.027, "c": 19.86}, "sites": [["Ti", "3a", 0, 0, 0], ["Ti", "3a", 0, 0, 0.2149], ["Pd", "3a", 0, 0, 0.4409], ["C", "3a", 0, 0, 0.608]], "relaxed_in": "r²SCAN", "starting_structure": "a calculated one from the Alexandria database"}, "ground_state": {"method": "r²SCAN", "program": "our DFT code", "energy_above_hull_meV_per_atom": 66, "magnetic_order": "ferromagnetic", "kind_of_order_is_decided_in_this_method": false}, "notes_on_the_results": {"notes": ["Within 1.5 eV of the Fermi level the density of states, per eV and atom and averaged over about 0.1 eV, is highest (0.95) at +0.20 eV. It stays above half of that from −0.93 to +0.62 eV. Within 1.5 eV of the Fermi level it is lowest (0.32) at the lower end of that range.", "The remaining notes are on the crystal's structure and ground state.", "The magnetic order is undecided, since the lowest states are too close to rank with confidence. DFT often gives a metal weak moments that the real one lacks, so this one's may not be real."]}, "run_times": {"this_property": ["Our DFT code, r²SCAN single point with density of states, 2 runs (4 atoms, 25×25×25 k-mesh for the density of states, spin-polarised): 93 s (14×14×14 k-mesh) and 3.2 min (21×21×21 k-mesh) on 16 vCPUs (Intel Xeon)."]}}